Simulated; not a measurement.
{"formula": "ZnO", "space_group": "Pbca", "property": "spin–orbit splittings at the band edges", "method": {"name": "r²SCAN with spin–orbit coupling", "program": "dft", "known_error": "In our tests on 11 semiconductors with no atom heavier than tellurium, r²SCAN's split-off energies were typically 5% under the measured ones (in Carrier and Wei, arXiv:cond-mat/0403409), while its gaps are usually too narrow, and its spin splittings have had only one test against measurement (Sakano et al., arXiv:1205.3005)."}, "notes": ["The bands, and so the gap, were made self-consistent with spin–orbit coupling, with no atom moved.", "The crystal has an inversion, which with time reversal keeps every level twofold, so no band's spins are split.", "The remaining notes are on the crystal's structure and ground state.", "The gap of an oxide of Zn, Cd, In or tetravalent Sn in r²SCAN is often half the real one."], "caution": "The crystal's structure or ground state is in some doubt; see the notes after the results.", "values": {"r²SCAN_gap_without_the_coupling_eV": 1.24, "r²SCAN_gap_with_the_coupling_eV": 1.23, "valence_top_at": "Γ", "conduction_bottom_at": "Γ", "valence_spin_splitting_meV": 0, "valence_spin_splitting_coefficient_α_eV_Å": 0, "conduction_spin_splitting_meV": 0, "conduction_spin_splitting_coefficient_α_eV_Å": 0}, "measured": ["Measured on ZnO (wurtzite, P63mc): band gap 3.37 eV (bulk).", "Measured on ZnO (phase not stated): band gap 3.25 eV (nominal ZnOx contact layer).", "Measured on ZnO (wurtzite, P63mc): band gap 3.37 eV."], "structure": {"cell": {"a": 5.454, "b": 6.428, "c": 5.64}, "sites": [["Zn", "8c", 0.1834, 0.1341, 0.0898], ["O", "8c", 0.1868, 0.6322, 0.4096]], "relaxed_in": "r²SCAN", "starting_structure": "a calculated one from the Alexandria database"}, "ground_state": {"method": "r²SCAN", "program": "dft", "energy_above_hull_meV_per_atom": 37, "magnetic_order": "none"}, "notes_on_the_results": {"notes": ["Without the coupling, the valence edge at Γ has three levels within 232 meV. With it, the second pair of levels there lies 83 meV lower than the first, and the third 241 meV lower. The closest fit to one threefold level has a split-off energy of 62 meV. That doesn't count as a value, since unrelated levels can fit an energy so far under their spread by chance.", "Without the coupling, the conduction edge isn't a threefold level that lies clear of the other bands, so it gets no split-off energy.", "The remaining notes are on the crystal's structure and ground state.", "The crystal lies 37 meV per atom above another structure of this formula, a measured one (COD 2300450) in space group P6_3mc."]}, "run_times": {"this_property": ["r²SCAN+SOC single point with band energies (16 atoms, 48 k-points, with a search for the band edges over many further k-points): 8 s on 16 vCPUs (AMD EPYC)."]}}